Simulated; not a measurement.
{"formula": "Sc2PtZn2", "space_group": "Cmmm", "property": "relaxed structure and formation energy", "method": {"name": "r²SCAN", "program": "dft", "known_error": "On alloys and other crystals with few anions or none in our tests, it missed measured formation enthalpies by 0.05 eV per atom and volumes by 1.5% on average. Its competing phases and elements may have used any of our builds. Put on one zero, their energies agreed within 0.13 meV per atom in nine of ten, but about one magnetic run in fifty ended in another state."}, "notes": ["A learned potential took the relaxation's first steps, and DFT finished it. No distortion of lower symmetry was looked for, except any that an order of spins or orbitals brings, so the crystal may be unstable against one.", "The values with spin–orbit coupling rest on a further run, with no atom moved. All the others leave it out.", "The hull is built from a list of measured and predicted phases of these elements, in the same method. Most of those were relaxed by a learned potential and then loosely by DFT, which in a few left the potential's cell as it was.", "In our tests the cohesive energies of 22 transition metals missed by 0.4 eV per atom on average, and a compound carries its elements' errors in proportion.", "The states at the Fermi level are averaged over about 0.1 eV.", "The formation energy is relative to hcp Sc (ferromagnetic in r²SCAN, unlike the real metal; the moments lower that metal by about 40 meV per Sc atom), fcc Pt and hcp Zn.", "Our list of phases has no other structure of this formula, so none was compared."], "structure": {"cell": {"a": 4.053, "b": 13.35, "c": 3.16}, "sites": [["Sc", "4i", 0, 0.1112, 0], ["Pt", "2c", 0.5, 0, 0.5], ["Zn", "4j", 0, 0.3004, 0.5]], "relaxed_in": "r²SCAN", "before_relaxation": {"source": "a calculated one from the Alexandria database", "space_group": "Cmmm", "cell": {"a": 4.049, "b": 13.522, "c": 3.207}, "sites": [["Sc", "4i", 0, 0.1092, 0], ["Pt", "2c", 0.5, 0, 0.5], ["Zn", "4j", 0, 0.3012, 0.5]]}}, "values": {"formation_energy_eV_per_atom": -0.69, "energy_above_hull_meV_per_atom": 93, "cohesive_energy_eV_per_atom": 4.03, "band_gap_eV": 0.0, "states_at_fermi_level_per_eV_per_atom": 0.51, "unenhanced_sommerfeld_coefficient_mJ_per_K2_per_mol_of_atoms": 1.2, "density_g_per_cm3": 8.08, "volume_Å3_per_atom": 17.1, "magnetic_order": "none", "formation_energy_with_spin_orbit_eV_per_atom": -0.685, "band_gap_with_spin_orbit_eV": 0.0, "states_at_fermi_level_with_spin_orbit_per_eV_per_atom": 0.51, "dimensions_of_bonding": 3, "is_polar": false, "nearest_neighbours_Å": {"Zn–Zn": 2.43, "Pt–Zn": 2.67, "Sc–Zn": 2.83}, "neighbours": {"Sc": "6 Zn (4 at 2.83 and 2 at 2.98 Å), 4 Pt at 2.97 Å and 3 Sc (1 at 2.97 and 2 at 3.16 Å)", "Pt": "2 Zn at 2.67 Å (180° apart), 8 Sc at 2.97 Å and 2 Pt at 3.16 Å [cuboctahedron]", "Zn": "4 Zn (2 at 2.43 and 2 at 3.16 Å), 1 Pt at 2.67 Å and 6 Sc (4 at 2.83 and 2 at 2.98 Å)"}, "lowest_mixture_of_other_formulas": [{"formula": "ScZn2", "space_group": "P6/mmm", "share_of_atoms": 0.4, "formation_energy_eV_per_atom": -0.407, "structure_is_by_analogy": true}, {"formula": "Sc3Pt2Zn", "space_group": "P-3m1", "share_of_atoms": 0.4, "formation_energy_eV_per_atom": -1.042, "structure_is_by_analogy": true}, {"formula": "ScPtZn", "space_group": "Cmcm", "share_of_atoms": 0.2, "formation_energy_eV_per_atom": -1.015, "structure_is_from": "the Materials Project"}], "energy_above_that_mixture_meV_per_atom": 93}, "notes_on_the_results": {"notes": ["No lower state came from starting with parallel or opposed spins."]}, "run_times": {"relaxation_and_ground_state": ["The learned potential PET-MAD, first guess at the structure, which DFT may not use (5 atoms): 10 s on 4 vCPUs (Intel Xeon).", "r²SCAN single point, 9 runs: from 8 s (5 atoms, 384 k-points, light settings) to 32 s (10 atoms, 192 k-points, spin-polarised, light settings) on 4 vCPUs (Intel Xeon), summing to 2.7 min.", "r²SCAN single point, 2 runs (10 atoms, 192 k-points, spin-polarised, light settings): 5 to 11 s each on 16 vCPUs.", "r²SCAN relaxation (5 atoms, 432 k-points, 6 steps): 21 s on 4 vCPUs (Intel Xeon).", "r²SCAN single point with band energies (5 atoms, 576 k-points, bands at 418 k-points): 24 s on 4 vCPUs (Intel Xeon).", "r²SCAN single point with density of states (5 atoms, 256 k-points, 2,048-point k-mesh for the density of states): 19 s on 4 vCPUs (Intel Xeon).", "r²SCAN+SOC single point with density of states (5 atoms, 256 k-points, 2,048-point k-mesh for the density of states): 30 s on 16 vCPUs (Intel Xeon).", "Together these used 28 vCPU-minutes."]}}